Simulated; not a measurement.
{"formula": "Mg2CuAl", "space_group": "P6_3/mmc", "property": "relaxed structure and formation energy", "method": {"name": "r²SCAN", "program": "dft", "known_error": "On alloys and other crystals with few anions or none in our tests, it missed measured formation enthalpies by 0.05 eV per atom and volumes by 1.5% on average. Its competing phases and elements may have used any of our builds. Put on one zero, their energies agreed within 0.13 meV per atom in nine of ten, but about one magnetic run in fifty ended in another state."}, "notes": ["A learned potential took the relaxation's first steps, and DFT finished it. No distortion of lower symmetry was looked for, except any that an order of spins or orbitals brings, so the crystal may be unstable against one.", "The hull is built from a list of measured and predicted phases of these elements, in the same method. Most of those were relaxed by a learned potential and then loosely by DFT, which in a few left the potential's cell as it was.", "In our tests the cohesive energies of 22 transition metals missed by 0.4 eV per atom on average, and a compound carries its elements' errors in proportion.", "The states at the Fermi level are averaged over about 0.1 eV.", "The formation energy is relative to hcp Mg, fcc Cu and fcc Al.", "Our list of phases has no other structure of this formula, so none was compared."], "values": {"formation_energy_eV_per_atom": -0.084, "energy_above_hull_meV_per_atom": 77, "cohesive_energy_eV_per_atom": 2.81, "band_gap_eV": 0.0, "states_at_fermi_level_per_eV_per_atom": 0.27, "unenhanced_sommerfeld_coefficient_mJ_per_K2_per_mol_of_atoms": 0.63, "density_g_per_cm3": 3.33, "volume_Å3_per_atom": 17.33, "magnetic_order": "none", "dimensions_of_bonding": 3, "is_polar": false, "nearest_neighbours_Å": {"Cu–Al": 2.52, "Mg–Cu": 2.79}, "neighbours": {"Mg": "4 Cu (1 at 2.79 and 3 at 2.89 Å), 4 Mg (1 at 2.84 and 3 at 2.87 Å) and 3 Al at 2.89 Å", "Cu": "3 Al at 2.52 Å and 8 Mg (2 at 2.79 and 6 at 2.89 Å)", "Al": "3 Cu at 2.52 Å and 6 Mg at 2.89 Å"}, "lowest_mixture_of_other_formulas": [{"formula": "MgCuAl", "space_group": "Cmcm", "share_of_atoms": 0.75, "formation_energy_eV_per_atom": -0.215, "structure_is_from": "our own calculations"}, {"formula": "Mg", "share_of_atoms": 0.25}], "energy_above_that_mixture_meV_per_atom": 77}, "structure": {"cell": {"a": 4.36, "c": 8.419}, "sites": [["Mg", "4f", "1/3", "2/3", 0.5813], ["Cu", "2c", "1/3", "2/3", 0.25], ["Al", "2b", 0, 0, 0.25]], "relaxed_in": "r²SCAN", "before_relaxation": {"source": "a calculated one from the Alexandria database", "space_group": "P6_3/mmc", "cell": {"a": 4.397, "c": 8.46}, "sites": [["Mg", "4f", "1/3", "2/3", 0.5811], ["Cu", "2c", "1/3", "2/3", 0.25], ["Al", "2b", 0, 0, 0.25]]}}, "notes_on_the_results": {"notes": ["No moments survive from a start with parallel spins."]}, "run_times": {"relaxation_and_ground_state": ["The learned potential PET-MAD, first guess at the structure, which DFT may not use (8 atoms): 11 s on 4 vCPUs (AMD EPYC).", "r²SCAN single point, 4 runs (8 atoms): from 10 s (320 k-points, light settings) to 15 s (320 k-points, spin-polarised, light settings) on 4 vCPUs (Intel Xeon), summing to 51 s.", "r²SCAN relaxation (8 atoms, 405 k-points, 6 steps): 20 s on 4 vCPUs (Intel Xeon).", "r²SCAN single point with band energies (8 atoms, 405 k-points, bands at 147 k-points): 19 s on 4 vCPUs (Intel Xeon).", "Together these used 6.7 vCPU-minutes."]}}